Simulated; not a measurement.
{"material": "amorphous SiO₂/largely crystalline HfO₂ with an oxide layer of 50% Ba and 50% La, at 3.6×10¹⁴ cations/cm²", "family": "thinner and thicker dipole layers between amorphous silica and largely crystalline hafnia", "design": {"dopant": "La", "codopant": "Ba", "share": 50, "cations": 4}, "added_cations_1e14_per_cm2": {"Ba": 1.81, "La": 1.81}, "method": "Learned potentials made this structure. NEP89 quenched the two films, and PET-MAD relaxed them, and then, with every mass set to 25 u, melted the middle of the stack at 5000 K, held it at 3200 K for 4.5 ps, cooled it to 1400 K in 9 ps and then to 100 K, and relaxed it. r²SCAN at 500 eV (PAW, Γ point, dipole correction) then relaxed it for up to 12 steps, towards 0.12 eV/Å. Atoms tagged 0 stayed where the potentials put them, and those tagged 2 moved as one body. The undoped stacks' and crystalline oxides' values were calculated beforehand in the DFT code, with the same PAW files. A threshold shift is the vacuum step of a blank, which is the same stack with a layer of HfO₂, less this stack's. The blank's layer has as many cations as this one. What HSE06 adds to the blank is taken from a blank with eight. No cell was tested for whether bonds still join the silica to the hafnia.", "check_against_measurements": "At this dose the method failed its check. With La, Al and Y, mean shifts from the blank were 0.165 V off, where predicting no shift gives 0.166, though the three came out in the measured order. From the stack with no layer, which wasn't the check's zero, they were 0.05 V off. The measured values were interpolated or scaled from other doses, and the other elements and quantities are unchecked at this one. No measured shift was compared for Ba. Measured with La alone, in other stacks: −55 mV for each 10¹⁴/cm² (Suarez-Segovia et al., IEEE Electron Device Letters), and −0.35 V from a cap of unknown dose (Sato et al., VLSI Symposium 2008).", "limits": "There is no silicon channel, gate metal or fixed charge, and the layer was put at the interface by hand. The potentials have no explicit long-range electrostatics. PET-MAD's energies favour large dipoles more than r²SCAN's do, so it probably exaggerates differences between layers. The slab's free faces can set its gap. The melt's height is fixed by an assumed volume for each oxide, which the added thickness mostly repeats.", "note": "This is one small glass. Its step scatters from glass to glass by 0.6 to 1.2 V, depending on the layer, so only the mean of many is a prediction. A state's shares are as the DFT code divides it among the atoms, and another division would give other shares.", "zero_of_the_shifts": "The blank only adds HfO₂ to HfO₂, which should shift nothing, yet its vacuum step lies 0.21 ± 0.05 V from that of the stack with no layer, for an unknown cause. So the zero of these shifts is unsure by about that much, and those from the blank were mostly more negative than the measured ones.", "threshold_shift_of_all_cells_V": {"mean": -0.642, "standard_error": 0.069, "cells": 128, "mean_from_the_stack_with_no_layer": -0.429}, "r2SCAN": {"vacuum_step_hafnia_less_silica_eV": -0.413, "slab_gap_eV": 3.499, "highest_filled_state_shares": {"O": 0.94, "Si": 0.02, "Hf": 0.03, "La": 0.01, "Ba": 0.0}, "lowest_empty_state_shares": {"O": 0.61, "Si": 0.36, "Hf": 0.0, "La": 0.0, "Ba": 0.03}, "threshold_shift_V": -0.916, "largest_force_left_eV_per_angstrom": 0.119, "dopants": {"Ba": {"effective_coordination_number": 4.9, "oxygen_bond_angstrom": 2.677, "share_of_its_oxygens_on_Si": 0.73, "share_of_its_oxygens_on_Hf": 0.36}, "La": {"effective_coordination_number": 5.99, "oxygen_bond_angstrom": 2.444, "share_of_its_oxygens_on_Si": 0.36, "share_of_its_oxygens_on_Hf": 0.82}}, "Si_O_Si_bridges": 41, "oxygens_on_one_Si": 14, "O_O_bonds": 0}, "structure_from_the_learned_potentials": {"cell_angstrom": [10.5, 10.5, 28.0], "elements": "O Si O O Si O O O Si O O O Si Si O O Si O O Si Si Si O O O O O O O Si Si O O Si O Si Si O Si O O O O O O O Si O O Si O Si O Si O Si O O O Si O O O Si O O Si Si O O O O O O Hf O O Hf O Hf O Hf O O Hf O O O O O O Hf O O Hf Hf O O Hf O Hf O O O O O O Hf Hf Hf O Hf O Hf Hf O Hf O O O O Hf O O O Hf Hf O O Hf O O O Hf O O Hf O O O Hf O O O O O La O Ba O Ba La O", "tags": "111010011110011110000000011011011100110100001000111110100110100100001011222122221211212122112121111122112111112221121122112212211222121112221221111111111", "positions_angstrom": [[0.975, 8.739, 12.252], [9.925, 9.343, 12.173], [5.91, 6.08, 9.226], [5.727, 4.44, 7.376], [5.809, 8.012, 14.169], [9.86, 3.636, 5.976], [4.069, 10.345, 7.715], [7.341, 7.956, 10.414], [9.8, 1.068, 14.326], [7.026, 4.002, 9.841], [5.607, 8.092, 12.509], [3.89, 1.062, 5.372], [5.192, 7.603, 6.16], [5.848, 1.066, 10.418], [1.004, 4.412, 9.873], [3.166, 5.884, 9.327], [1.507, 5.887, 9.378], [2.062, 2.992, 5.725], [9.553, 6.292, 6.134], [6.739, 4.906, 8.533], [4.602, 10.347, 6.169], [10.162, 10.208, 6.602], [0.714, 2.523, 7.912], [4.682, 3.587, 5.288], [3.867, 2.398, 7.631], [8.891, 8.512, 13.046], [8.287, 10.3, 18.066], [0.279, 1.008, 5.805], [8.809, 2.112, 9.142], [8.491, 8.654, 9.476], [3.622, 2.554, 6.011], [0.981, 6.886, 10.535], [7.35, 8.105, 18.884], [5.92, 8.504, 10.998], [6.201, 0.14, 6.337], [4.479, 6.776, 9.004], [1.219, 7.074, 12.179], [0.632, 1.79, 10.324], [4.22, 1.172, 8.657], [4.078, 1.257, 10.315], [7.399, 4.626, 5.4], [4.439, 8.884, 5.462], [8.222, 4.952, 7.847], [5.248, 6.187, 5.366], [5.888, 1.295, 8.827], [1.017, 6.368, 7.842], [5.783, 4.693, 5.783], [9.318, 7.638, 8.47], [2.548, 6.353, 12.643], [0.48, 3.322, 10.996], [10.115, 8.241, 18.678], [8.718, 9.003, 18.945], [10.163, 0.31, 12.876], [8.778, 4.847, 6.3], [5.959, 10.112, 11.045], [7.301, 9.563, 6.84], [8.658, 9.953, 6.061], [1.323, 3.275, 12.34], [3.847, 1.328, 15.228], [10.303, 7.266, 7.226], [7.005, 1.928, 11.16], [10.142, 0.188, 8.156], [4.367, 7.405, 7.53], [8.088, 2.898, 10.369], [7.586, 9.566, 8.442], [0.325, 8.695, 6.572], [10.347, 1.604, 8.923], [0.586, 2.57, 6.297], [9.338, 3.523, 11.2], [6.732, 8.081, 6.437], [9.441, 9.424, 10.58], [4.647, 7.976, 10.112], [8.753, 9.413, 20.698], [5.253, 6.69, 20.897], [1.754, 8.164, 22.283], [8.942, 2.357, 13.933], [3.495, 1.768, 22.706], [0.0, 0.328, 21.176], [5.246, 4.161, 20.7], [0.0, 5.577, 21.183], [9.187, 4.993, 14.564], [5.256, 8.164, 22.287], [10.428, 5.26, 19.092], [1.661, 10.186, 16.977], [7.001, 0.326, 21.184], [6.979, 5.392, 19.111], [6.999, 1.766, 22.712], [7.075, 2.76, 18.888], [0.003, 9.459, 22.65], [1.751, 6.69, 20.895], [8.173, 4.825, 16.93], [8.768, 3.777, 18.565], [1.75, 1.44, 20.891], [9.082, 0.1, 15.414], [8.747, 2.913, 22.288], [1.46, 9.102, 18.648], [3.483, 4.951, 18.955], [4.398, 7.472, 14.687], [3.428, 0.859, 17.148], [0.102, 6.473, 13.203], [1.748, 2.912, 22.284], [7.006, 9.46, 22.66], [3.436, 10.42, 19.07], [8.547, 7.536, 16.228], [3.503, 7.02, 22.706], [5.469, 7.404, 17.314], [6.857, 6.736, 14.192], [5.462, 3.885, 18.644], [7.21, 0.011, 16.261], [4.91, 3.077, 15.534], [10.5, 1.765, 22.708], [3.501, 5.577, 21.182], [8.752, 6.69, 20.896], [0.179, 1.334, 17.348], [1.537, 4.162, 18.502], [8.75, 1.443, 20.894], [8.018, 3.497, 15.271], [3.493, 4.263, 14.758], [3.505, 9.462, 22.658], [0.004, 7.018, 22.711], [1.968, 2.288, 17.477], [7.251, 6.56, 17.415], [5.258, 9.411, 20.702], [5.251, 1.439, 20.898], [6.694, 1.839, 15.874], [8.754, 8.164, 22.284], [7.0, 5.575, 21.185], [9.166, 2.553, 16.786], [6.425, 9.337, 14.837], [3.5, 0.326, 21.181], [6.991, 4.208, 22.661], [1.757, 9.411, 20.697], [0.212, 0.206, 19.094], [5.247, 2.914, 22.286], [5.332, 10.199, 17.329], [0.001, 2.754, 18.843], [4.924, 8.804, 18.636], [8.742, 4.163, 20.703], [7.005, 7.016, 22.712], [1.748, 4.161, 20.701], [8.826, 6.96, 14.36], [10.493, 4.208, 22.657], [3.496, 4.211, 22.658], [3.118, 7.946, 18.31], [5.498, 4.764, 16.813], [0.7, 1.566, 15.012], [1.027, 4.44, 14.394], [4.532, 2.484, 17.566], [2.392, 0.792, 13.119], [6.272, 3.801, 14.273], [4.81, 5.36, 12.724], [3.592, 6.238, 16.484], [1.525, 5.057, 16.709]]}, "structure_after_r2SCAN": {"cell_angstrom": [10.5, 10.5, 28.0], "elements": "O Si O O Si O O O Si O O O Si Si O O Si O O Si Si Si O O O O O O O Si Si O O Si O Si Si O Si O O O O O O O Si O O Si O Si O Si O Si O O O Si O O O Si O O Si Si O O O O O O Hf O O Hf O Hf O Hf O O Hf O O O O O O Hf O O Hf Hf O O Hf O Hf O O O O O O Hf Hf Hf O Hf O Hf Hf O Hf O O O O Hf O O O Hf Hf O O Hf O O O Hf O O Hf O O O Hf O O O O O La O Ba O Ba La O", "tags": "111010011110011110000000011011011100110100001000111110100110100100001011222122221211212122112121111122112111112221121122112212211222121112221221111111111", "positions_angstrom": [[0.878, 8.84, 12.101], [9.812, 9.336, 12.044], [5.88, 6.04, 9.241], [5.727, 4.44, 7.376], [5.768, 8.03, 14.121], [9.86, 3.636, 5.976], [4.069, 10.345, 7.715], [7.36, 7.874, 10.33], [9.612, 1.123, 14.09], [7.016, 3.973, 9.818], [5.842, 7.878, 12.454], [3.89, 1.062, 5.372], [5.192, 7.603, 6.16], [5.867, 1.009, 10.419], [1.036, 4.392, 9.781], [3.139, 5.932, 9.343], [1.476, 5.908, 9.385], [2.062, 2.992, 5.725], [9.553, 6.292, 6.134], [6.739, 4.906, 8.533], [4.602, 10.347, 6.169], [10.162, 10.208, 6.602], [0.714, 2.523, 7.912], [4.682, 3.587, 5.288], [3.867, 2.398, 7.631], [8.814, 8.402, 12.851], [8.07, 10.422, 17.808], [0.279, 1.008, 5.805], [8.805, 2.094, 9.127], [8.474, 8.634, 9.434], [3.622, 2.554, 6.011], [0.797, 6.823, 10.532], [7.156, 8.179, 18.451], [5.98, 8.441, 10.977], [6.201, 0.14, 6.337], [4.479, 6.776, 9.004], [1.263, 7.21, 12.112], [0.642, 1.793, 10.314], [4.22, 1.172, 8.657], [4.09, 1.223, 10.318], [7.399, 4.626, 5.4], [4.439, 8.884, 5.462], [8.222, 4.952, 7.847], [5.248, 6.187, 5.366], [5.888, 1.264, 8.826], [1.017, 6.368, 7.842], [5.783, 4.693, 5.783], [9.318, 7.638, 8.47], [2.776, 6.877, 12.221], [0.491, 3.358, 10.929], [9.938, 8.328, 18.376], [8.519, 9.059, 18.59], [9.949, 0.305, 12.704], [8.778, 4.847, 6.3], [6.0, 10.055, 11.049], [7.301, 9.563, 6.84], [8.658, 9.953, 6.061], [1.364, 3.351, 12.244], [3.662, 1.4, 14.873], [10.303, 7.266, 7.226], [7.014, 1.896, 11.14], [10.142, 0.188, 8.156], [4.367, 7.405, 7.53], [8.087, 2.884, 10.356], [7.586, 9.566, 8.442], [0.325, 8.695, 6.572], [10.347, 1.604, 8.923], [0.586, 2.57, 6.297], [9.354, 3.561, 11.12], [6.732, 8.081, 6.437], [9.376, 9.485, 10.473], [4.688, 7.99, 10.084], [8.55, 9.469, 20.306], [5.051, 6.746, 20.506], [1.552, 8.22, 21.892], [8.723, 2.354, 13.615], [3.293, 1.824, 22.315], [-0.202, 0.384, 20.785], [5.044, 4.217, 20.309], [-0.202, 5.633, 20.792], [8.994, 4.999, 14.046], [5.053, 8.219, 21.896], [10.219, 5.31, 18.707], [1.466, 10.271, 16.593], [6.799, 0.382, 20.793], [6.805, 5.48, 18.667], [6.797, 1.822, 22.32], [6.9, 2.844, 18.433], [-0.199, 9.515, 22.259], [1.549, 6.746, 20.504], [7.953, 4.9, 16.478], [8.583, 3.895, 18.16], [1.547, 1.496, 20.5], [8.982, 0.25, 15.307], [8.545, 2.969, 21.896], [1.27, 9.172, 18.269], [3.284, 5.01, 18.576], [4.265, 7.663, 14.463], [3.222, 0.943, 16.791], [0.38, 6.604, 13.352], [1.545, 2.968, 21.893], [6.804, 9.516, 22.269], [3.218, 10.491, 18.682], [8.734, 7.537, 16.082], [3.3, 7.076, 22.315], [5.26, 7.463, 16.984], [6.801, 6.82, 14.576], [5.28, 3.98, 18.253], [6.994, 0.182, 16.041], [4.68, 3.183, 15.184], [10.297, 1.821, 22.316], [3.299, 5.633, 20.79], [8.55, 6.746, 20.505], [-0.047, 1.378, 16.99], [1.337, 4.184, 18.174], [8.548, 1.499, 20.503], [7.777, 3.593, 14.859], [3.249, 4.368, 14.469], [3.303, 9.518, 22.267], [-0.198, 7.073, 22.32], [1.734, 2.388, 17.053], [7.085, 6.656, 16.907], [5.056, 9.466, 20.31], [5.049, 1.495, 20.506], [6.517, 1.986, 15.565], [8.552, 8.22, 21.893], [6.798, 5.631, 20.794], [9.128, 2.787, 16.313], [6.374, 9.441, 14.617], [3.298, 0.382, 20.79], [6.788, 4.264, 22.27], [1.555, 9.467, 20.306], [0.035, 0.274, 18.713], [5.045, 2.97, 21.895], [5.143, 10.297, 16.99], [-0.24, 2.789, 18.493], [4.731, 8.853, 18.267], [8.539, 4.218, 20.312], [6.802, 7.072, 22.321], [1.545, 4.217, 20.31], [8.916, 6.957, 14.245], [10.29, 4.264, 22.266], [3.294, 4.267, 22.267], [2.921, 8.011, 17.959], [5.277, 4.819, 16.407], [0.549, 1.63, 14.666], [0.778, 4.145, 14.435], [4.306, 2.56, 17.224], [2.265, 0.727, 12.812], [6.021, 3.828, 13.85], [4.607, 5.378, 12.365], [3.364, 6.327, 16.142], [1.298, 5.155, 16.434]]}, "run_times": ["melt and quench of 2 cells with the learned potential PET-MAD, 64 runs (153 atoms): 1,863 to 4,908 s each on 4 vCPUs (AMD EPYC, Intel Xeon).", "r²SCAN relaxation, 128 runs (153 atoms): 119 to 816 s each on 16 vCPUs (AMD EPYC, Intel Xeon).", "HSE06 single point, 4 runs (153 atoms): 329 to 444 s each on 16 vCPUs (AMD EPYC)."]}